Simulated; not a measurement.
{"formula": "CaMgPd2Si2", "space_group": "P-3m1", "property": "band gap", "method": {"name": "HSE06, without phonons or spin–orbit coupling", "program": "dft", "known_error": "In our tests HSE06 closed several narrow gaps, of up to 0.3 eV, and an optical one of 0.75 eV. A zero can also be false where the real crystal has a lower symmetry."}, "structure": {"cell": {"a": 4.246, "c": 6.992}, "sites": [["Ca", "1a", 0, 0, 0], ["Mg", "1b", 0, 0, 0.5], ["Pd", "2d", "1/3", "2/3", 0.3253], ["Si", "2d", "1/3", "2/3", 0.7069]], "relaxed_in": "r²SCAN", "starting_structure": "a calculated one from the Alexandria database"}, "values": {"band_gap_eV": 0.0}, "ground_state": {"method": "r²SCAN", "program": "dft", "energy_above_hull_meV_per_atom": 44, "band_gap_eV": 0.0, "magnetic_order": "none"}, "run_times": {"this_property": ["HSE06 single point with band energies (6 atoms, 196 k-points, bands at 6 k-points): 15 s on 16 vCPUs (AMD EPYC)."]}}